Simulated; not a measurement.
{"formula": "Ta3FeRu2", "space_group": "Cmmm", "property": "magnetic moments under pressure", "method": {"name": "r²SCAN, from cells of slightly less and more volume with the shape and atoms relaxed, at 0 K", "program": "dft", "known_error": "In our tests of r²SCAN on three strongly magnetic metals, the net moment's fall with pressure was within 12% of the measured one in two of them, but three times too small in YFe₂, and in 29 crystals whose d ln m/d ln V was 1 or more, another meta-GGA found no magnetic order in half, and typically differed by a factor of two in the rest."}, "notes": ["The values leave out spin–orbit coupling.", "The remaining notes are on the crystal's structure and ground state.", "r²SCAN puts the magnetic metals Cr, Fe and Co too low in energy beside many of their compounds, so one that has been made can seem unstable, most of all where that element is among its competing phases.", "r²SCAN can give a metal moments that are too large, or that the real one lacks, and can choose the wrong order."], "caution": "The crystal's structure or ground state is in some doubt; see the notes after the results.", "values": {"log_moment_slope_with_log_volume": 1.83, "hydrostatic_bulk_modulus_GPa": 250}, "structure": {"cell": {"a": 4.45, "b": 13.373, "c": 3.097}, "sites": [["Ta", "2a", 0, 0, 0], ["Ta", "4i", 0, 0.3394, 0], ["Fe", "2c", 0.5, 0, 0.5], ["Ru", "4j", 0, 0.1694, 0.5]], "relaxed_in": "r²SCAN", "starting_structure": "a calculated one, made by putting other elements into a structure from the Materials Project or the Crystallography Open Database and relaxing it with the learned potential PET-OMat"}, "ground_state": {"method": "r²SCAN", "program": "dft", "energy_above_hull_meV_per_atom": 20, "magnetic_order": "ferromagnetic", "kind_of_order_is_decided_in_this_method": false}, "notes_on_the_results": {"notes": ["With 2% less and more volume (steps of 0.02 in ln V), and the shape and atoms relaxed, in the same magnetic order, the pressure changes by +5.20 and −4.79 GPa, which is a bulk modulus of 250 GPa. Each 1% of volume changes a by 0.33%, b by 0.37% and c by 0.30%.", "The integral of the spin density's size, which is 0.48 μB per atom, changes by −3.54% when squeezed and by +3.76% when stretched, so d ln m/d ln V is 1.83. The net moment changes by −0.025 and +0.025 μB per formula unit.", "The remaining notes are on the crystal's structure and ground state.", "The magnetic order is undecided, since the lowest states are too close to rank with confidence."]}, "run_times": {"this_property": ["r²SCAN relaxation in a fixed cell, 8 runs (6 atoms, 936 k-points, spin-polarised): from 12 s (1 step) to 27 s (2 steps) on 16 vCPUs (AMD EPYC), summing to 2.5 min."]}}